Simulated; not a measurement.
{"formula": "Pd2Si", "space_group": "P4/nmm", "property": "plasma frequency and Fermi velocity", "method": {"name": "r²SCAN", "program": "The DFT code and BoltzTraP2 26.3.1", "known_error": "In our tests on 28 metals, its plasma frequencies missed the measured ones by 13% in the median and were mostly too high, most of all in the magnets Fe and FeSn, at 1.7 and 2.6 times the measured."}, "notes": ["BoltzTraP2 interpolated the bands from 540 irreducible k-points. The sums over the Fermi surface are at 300 K, without spin–orbit coupling. The plasma frequency is Drude's, unscreened. All electrons are taken to have one mean free path λ, which isn't calculated. Correlations that make electrons heavier are left out."], "structure": {"origin_choice": 2, "cell": {"a": 3.756, "c": 6.209}, "sites": [["Pd", "2a", 0.75, 0.25, 0], ["Pd", "2c", 0.25, 0.25, 0.375], ["Si", "2c", 0.25, 0.25, 0.7465]], "relaxed_in": "r²SCAN", "starting_structure": "a calculated one from the Alexandria database"}, "values": {"plasma_frequency_eV": 3.66, "rms_fermi_velocity_1e5_m_per_s": 7.73, "resistivity_times_mean_free_path_1e-16_ohm_m2": 29.4, "lowest_plasma_frequency_eV": 3.41, "highest_plasma_frequency_eV": 3.78, "resistivity_times_mean_free_path_along_best_axis_1e-16_ohm_m2": 27.1, "resistivity_times_mean_free_path_along_worst_axis_1e-16_ohm_m2": 35.7}, "measured": ["Measured on Pd2Si (P-62m): plasma energy 2.8 eV (Drude fit to optical constants)."], "ground_state": {"method": "r²SCAN", "program": "dft", "energy_above_hull_meV_per_atom": 62, "magnetic_order": "none"}, "notes_on_the_results": {"notes": ["The plasma frequency is 3.78 eV in the ab plane and 3.41 along c, with a root mean square of 3.66. On their own k-mesh, these sums have 0.13 states per eV and atom at the Fermi level.", "The resistivity times λ is 27.1 × 10⁻¹⁶ Ω m² in the ab plane and 35.7 along c, with a harmonic mean of 29.4.", "The remaining notes are on the crystal's structure and ground state.", "The crystal lies 62 meV per atom above another structure of this formula, a measured one (COD 9017376) in space group P-62m."]}, "run_times": {"this_property": ["r²SCAN single point with band energies, 4 runs (6 atoms, 512 k-points): from 13 s (bands at 90 k-points) to 19 s (bands at 320 k-points) on 4 vCPUs (AMD EPYC), summing to 63 s.", "r²SCAN single point with band energies (6 atoms, 512 k-points, bands at 540 k-points): 11 s on 16 vCPUs (AMD EPYC).", "BoltzTraP2, band interpolation and Boltzmann transport, 3 runs (6 atoms, 4 bands): from 13 s (220 irreducible k-points) to 14 s (540 irreducible k-points) on 4 vCPUs (AMD EPYC), summing to 41 s.", "Together these used 9.9 vCPU-minutes."]}}